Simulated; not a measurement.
{"molecule": "Fe(CO)4", "what": "The cross section and rate for the ionisation of tetracarbonyliron by electrons, with its polarisability, in the gas", "formula": "C4FeO4", "ligands": {"CO": "carbonyl"}, "about": "Each species is calculated as one molecule in vacuum, in its lowest form found. Molecules are chosen to fill series, and some have never been made.", "series": ["The ions of M(CO)4, in the gas", "The ions of Fe(CO)3L (L neutral), in the gas", "The ions of FeHₙ(CO)4, in the gas", "The ions of FeFₙ(CO)4, in the gas", "The ions of FeClₙ(CO)4, in the gas", "The ions of FeBrₙ(CO)4, in the gas", "The ions of FeIₙ(CO)4, in the gas", "The ions of Fe(CO)ₙ, in the gas"], "method": {"structure": "The lowest form found of the neutral, a triplet, from starts that the learned potential OrbMol-v2 proposed. It was relaxed in ωB97X-D3(BJ), in PySCF.", "cross_section": "The binary-encounter-Bethe (BEB) model of Kim and Rudd (Phys. Rev. A 50, 3954), a formula with no fitted constant, on the binding and kinetic energies of Hartree–Fock orbitals from PySCF 2.15.1. Those are in def2-TZVP. The level with the largest share (75%) of the orbital that ωB97X-D3(BJ)'s ion lacks is moved to ωB97M-V's vertical ionisation energy, as is any that lies above that, and the others keep Hartree–Fock's energies, which are often too deep. The rates depend strongly on those levels, so they're rougher than the peak. It's the total over all the ions that a collision gives, but leaves out excitation followed by autoionisation. Orbitals of like energies are listed together. Atoms beyond Ne have that basis uncontracted, and SBKJC core potentials, after Huo and Kim (Chem. Phys. Lett. 319, 576). Ionisation from those cores is left out.", "on_G₀W₀'s_levels": "The same sum, on ωB97X-D3(BJ)'s orbitals in that basis, with their binding energies from PySCF's G₀W₀ (density-fitted, by analytic continuation), and with no level moved. Each estimates a band of the photoelectron spectrum, without spin–orbit coupling, though beyond about 20 eV a real band often breaks up into satellites. Levels that DFT puts deeper than 40 eV only keep DFT's energies, and are marked so. A level's make-up is Löwdin's, in the free atoms' orbitals. Each spin has levels of its own, which only roughly stand for the ion's multiplets.", "dipole_and_polarisability": "ωB97M-V without its VV10 term, in PySCF, with all electrons in x2c-TZVPPall and diffuse functions. The polarisability is the electronic part alone, from the dipole in small static fields."}, "checks_against_measurements": ["On 1 measured peak cross section of a transition metal's compound, BEB on Hartree–Fock's levels is off by 0.30 Å² (2.0%), but that is too few to judge. BEB on G₀W₀'s levels is off by 9.7%.", "The rates, and the cross sections away from the peak, aren't checked.", "On 23 measured first photoelectron bands of transition metals' compounds (mostly closed shells), G₀W₀ is off by a mean of 0.25 eV (2.6%) and at most 0.7 eV, which passes the limit of 5% that was set beforehand. Their deeper levels aren't checked.", "On 16 measured polarisabilities (of hydrides, halides, three metallocenes and OsO4), ωB97M-V is off by a mean of 0.31 Å³ (3.6%), which passes the limit of 6% that was set beforehand, as do its trends. It had no case like this one, so this counts as unchecked."], "doubts": ["Some of these results are doubtful; see the notes after them."], "vertical_ionisation_energy_eV": {"ωB97M-V": 7.89, "PBE0-D3(BJ)": 8.25, "r²SCAN-D4": 8.56, "B2GP-PLYP-D3(BJ)": 8.41, "CCSD(T)": 8.18}, "Hartree–Fock_orbitals_[binding_eV,kinetic_eV,electrons]": [[7.1, 63.6, 1, "moved to the ionisation energy"], [9.5, 123.5, 1], [10.6, 142.1, 1], [11.5, 127.5, 1], [11.5, 157.3, 1], [12.2, 147.0, 1], [12.5, 149.6, 1], [13.6, 165.9, 1], [16.4, 53.9, 1], [16.9, 53.1, 1], [17.0, 57.9, 4], [17.3, 63.0, 2], [17.4, 52.3, 4], [17.8, 53.4, 5], [17.8, 77.5, 1], [18.1, 54.0, 1], [18.1, 58.3, 3], [19.2, 50.8, 2], [21.8, 70.3, 4], [22.3, 70.9, 2], [22.7, 62.5, 2], [41.1, 77.7, 6], [41.7, 78.2, 2], [70.7, 103.0, 2], [72.0, 103.4, 1], [75.2, 104.1, 2], [76.5, 104.4, 1], [111.9, 56.1, 1], [115.7, 56.5, 1], [309.7, 436.2, 8], [562.2, 794.4, 8]], "BEB_cross_section_Å²": {"8 eV": 0.00706, "10 eV": 0.165, "12 eV": 0.401, "15 eV": 0.901, "20 eV": 2.33, "30 eV": 6.28, "50 eV": 10.5, "70 eV": 12.1, "100 eV": 12.8, "200 eV": 11.5, "500 eV": 7.51, "1000 eV": 4.77}, "its_peak": {"eV": 105, "Å²": 12.8}, "BEB_rate_coefficient_for_Maxwellian_electrons_m³_per_s": {"kT = 2 eV": {"value": 2.3e-16, "with_the_methods'_highest_and_lowest_ionisation_energies": [1.7e-16, 2.3e-16]}, "kT = 3 eV": {"value": 1.5e-15, "with_the_methods'_highest_and_lowest_ionisation_energies": [1.3e-15, 1.5e-15]}, "kT = 5 eV": {"value": 1e-14, "with_the_methods'_highest_and_lowest_ionisation_energies": [9.4e-15, 1e-14]}, "kT = 10 eV": {"value": 6.2e-14, "with_the_methods'_highest_and_lowest_ionisation_energies": [6e-14, 6.2e-14]}}, "on_G₀W₀'s_levels": {"G₀W₀_levels_[binding_eV,kinetic_eV,electrons,make-up]": [[8.0, 114.8, 1, "46% Fe 3d"], [8.0, 144.7, 1, "79% Fe 3d"], [8.1, 133.4, 2, "72% Fe 3d"], [8.3, 131.7, 1, "56% Fe 3d"], [9.0, 140.7, 1, "71% Fe 3d"], [9.2, 156.4, 2, "84% Fe 3d"], [14.7, 59.4, 3, "35% C 2s, 25% C 2p"], [14.7, 79.4, 1, "28% Fe 3d, 24% C 2s"], [14.9, 60.0, 1, "32% C 2s, 28% O 2p"], [15.0, 75.3, 1, "26% Fe 3d, 24% C 2s"], [15.9, 54.8, 8, "65% O 2p, 30% C 2p"], [16.3, 53.8, 8, "64% O 2p, 31% C 2p"], [16.7, 55.8, 2, "44% O 2p, 23% C 2p"], [18.9, 71.6, 4, "55% O 2p, 20% O 2s"], [19.3, 71.0, 2, "56% O 2p, 20% O 2s"], [19.5, 57.9, 2, "32% O 2p, 29% C 2s"], [35.0, 79.0, 8, "57% O 2s"], [62.1, 102.9, 3, "99% Fe 3p", "DFT's"], [64.4, 103.8, 3, "99% Fe 3p", "DFT's"], [97.5, 55.9, 1, "96% Fe 3s", "DFT's"], [99.6, 56.2, 1, "96% Fe 3s", "DFT's"], [283.1, 435.4, 8, "99% C 1s", "DFT's"], [525.5, 793.7, 8, "100% O 1s", "DFT's"]], "BEB_cross_section_Å²": {"8 eV": 0.000542, "10 eV": 0.425, "12 eV": 0.957, "15 eV": 1.68, "20 eV": 4.2, "30 eV": 9.02, "50 eV": 13.7, "70 eV": 15.5, "100 eV": 16.0, "200 eV": 14.1, "500 eV": 9.13, "1000 eV": 5.77}, "its_peak": {"eV": 98, "Å²": 16.0}, "BEB_rate_coefficient_for_Maxwellian_electrons_m³_per_s": {"kT = 2 eV": 4.9e-16, "kT = 3 eV": 3e-15, "kT = 5 eV": 1.7e-14, "kT = 10 eV": 9.2e-14}, "agreement": "Its first level, at 7.98 eV, is 1% above ωB97M-V's vertical ionisation energy without its spin–orbit shift. Its peak is 25% above that on Hartree–Fock's levels, and its rate at kT = 3 eV is 97% above theirs."}, "in_ωB97M-V": {"dipole_moment_D": 1.1, "mean_polarisability_Å³": 14.2}, "atoms_in_ωB97X-D3(BJ)_Å": "Fe 0.000 0.000 0.000; C 0.170 -1.743 -0.572; O 0.254 -2.822 -0.924; C -1.833 0.000 0.184; O -2.966 -0.020 0.292; C 0.167 0.897 -1.635; O 0.222 1.396 -2.652; C 0.507 -0.196 1.791; O 0.769 -0.370 2.882", "notes_on_the_results": {"doubts": ["The methods disagree on the spin of Fe(CO)4: the singlet is lower in B2GP-PLYP-D3(BJ), by up to 1.11 eV. The relaxed Fe(CO)4 is taken as the triplet in every method.", "In the reference determinant of B2GP-PLYP-D3(BJ), Fe(CO)4 is a mixture of spins (⟨S²⟩ is 2.44, against 2.00 for a pure triplet), which makes B2GP-PLYP-D3(BJ) less sure."]}, "run_times": ["ωB97X-D3(BJ) relaxations of a neutral species, with its vibrations, and its single points in four functionals and with spin–orbit coupling, and its ions at that structure, its Hartree–Fock orbitals and its dipole in small fields, in PySCF (9 atoms): 2,067 s on 8 vCPUs (AMD EPYC).", "ωB97X-D3(BJ) single points of a neutral and its cation, with the neutral's Hartree–Fock orbitals and G0W0 levels, in PySCF (9 atoms): 507 s on 8 vCPUs (AMD EPYC)."]}